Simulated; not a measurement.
{"formula": "K2Mo2O7", "space_group": "C2/m", "property": "relaxed structure and formation energy", "method": {"name": "r²SCAN", "program": "dft", "known_error": "On oxides and halides in our tests, it missed measured formation enthalpies by 0.07 eV per atom and volumes by 1% on average. Its competing phases and elements may have used any of our builds. Put on one zero, their energies agreed within 0.13 meV per atom in nine of ten, but about one magnetic run in fifty ended in another state."}, "notes": ["A learned potential took the relaxation's first steps, and DFT finished it. No distortion of lower symmetry was looked for, except any that an order of spins or orbitals brings, so the crystal may be unstable against one.", "The hull is built from a list of measured and predicted phases of these elements, in the same method. Most of those were relaxed by a learned potential and then loosely by DFT, which in a few left the potential's cell as it was.", "In our tests the cohesive energies of 22 transition metals missed by 0.4 eV per atom on average, and a compound carries its elements' errors in proportion.", "A label such as O1 counts that element's sites, in the structure's order.", "The formation energy is relative to bcc K, bcc Mo and O₂ molecules.", "In a wide-gap oxide of Ti, V, Nb, Ta, Mo or W, the gap in r²SCAN is typically 0 to 15% below the measured edge of absorption, by our tests."], "values": {"formation_energy_eV_per_atom": -2.217, "energy_above_hull_meV_per_atom": 32, "cohesive_energy_eV_per_atom": 5.2, "band_gap_eV": 4.42, "gap_is_direct": false, "least_direct_gap_eV": 4.49, "density_g_per_cm3": 2.86, "volume_Å3_per_atom": 20.19, "magnetic_order": "none", "dimensions_of_bonding": 3, "is_polar": false, "nearest_neighbours_Å": {"Mo–O": 1.74, "K–O": 2.71}, "neighbours": {"K": "6 O (2 at 2.71, 2 at 2.72 and 2 at 2.75 Å)", "Mo": "4 O (3 at 1.74 and 1 at 1.89 Å) [MoO₄ tetrahedron]", "O1": "2 Mo at 1.89 Å (180° apart)", "O2": "1 Mo at 1.74 Å and 2 K at 2.71 Å", "O3": "1 Mo at 1.74 Å and 2 K at 2.72 and 2.75 Å"}, "shortest_distances_of_other_pairs_Å": {"Mo–Mo": 3.77}, "lowest_mixture_of_other_formulas": [{"formula": "K2Mo3O10", "space_group": "C2/c", "share_of_atoms": 0.682, "formation_energy_eV_per_atom": -2.205, "structure_is_from": "the Materials Project"}, {"formula": "K2MoO4", "space_group": "C2/m", "share_of_atoms": 0.318, "formation_energy_eV_per_atom": -2.282, "structure_is_from": "the Materials Project"}], "energy_above_that_mixture_meV_per_atom": 12}, "measured": ["Measured on K2Mo2O7 (P-1): volume 15.79 Å³/atom (diffraction)."], "structure": {"cell": {"a": 7.951, "b": 10.371, "c": 5.496, "beta": 101.41}, "sites": [["K", "4g", 0, 0.3056, 0], ["Mo", "4i", 0.2187, 0, 0.4158], ["O", "2c", 0, 0, 0.5], ["O", "4i", 0.374, 0, 0.6866], ["O", "8j", 0.2382, 0.137, 0.2416]], "relaxed_in": "r²SCAN", "before_relaxation": {"source": "a calculated one from the Alexandria database", "space_group": "C2/m", "cell": {"a": 8.188, "b": 10.565, "c": 5.578, "beta": 101.67}, "sites": [["K", "4g", 0, 0.3078, 0], ["Mo", "4i", 0.2149, 0, 0.4142], ["O", "2c", 0, 0, 0.5], ["O", "4i", 0.3699, 0, 0.6845], ["O", "8j", 0.2354, 0.1365, 0.2391]]}}, "notes_on_the_results": {"notes": ["Through its 4 O, Mo shares a corner with 1 Mo (Mo–O–Mo 180°). That count leaves out K.", "The crystal lies 32 meV per atom above another structure of this formula, a measured one (COD 1530332) in space group P-1. That structure has a formation energy of −2.250 eV per atom and 16.0 Å³ per atom, and is listed with 22 atoms in its primitive cell. On its own mesh of k-points, that structure's gap is 3.8 eV in r²SCAN.", "No moments survive from a start with parallel spins.", "The band gap is indirect, from the zone-boundary point k = (0, 0, 0.5) to a point near k = (0.47, 0, −0.01). The least direct gap lies at Γ. Here k is in the reciprocal axes of the conventional cell."]}, "run_times": {"relaxation_and_ground_state": ["The learned potential PET-MAD, first guess at the structure, which DFT may not use (11 atoms): 7 s on 4 vCPUs (AMD EPYC).", "r²SCAN single point, 2 runs (11 atoms): 16 s (48 k-points, spin-polarised) and 21 s (200 k-points) on 4 vCPUs (Intel Xeon).", "r²SCAN relaxation (11 atoms, 48 k-points, 7 steps): 24 s on 4 vCPUs (Intel Xeon).", "r²SCAN single point with band energies (11 atoms, 48 k-points, bands at 85 k-points): 8 s on 16 vCPUs (Intel Xeon).", "r²SCAN single point with band energies (11 atoms, 48 k-points, bands at 40 k-points): 16 s on 4 vCPUs (Intel Xeon).", "Together these used 7.7 vCPU-minutes."]}}